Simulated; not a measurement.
{"formula": "PbSe", "space_group": "P6_3/mmc", "property": "electric field gradients and quadrupole couplings", "method": {"name": "r²SCAN+rVV10", "program": "dft", "known_error": "In our tests on 74 crystals, 83 quadrupole couplings of various elements lay typically 10% from the measured ones, and within 25% four times in five, though small ones can be far off."}, "notes": ["The gradients are for atoms at rest. Vzz is the tensor's principal value of largest size.", "Spin–orbit coupling is left out, which can move the gradients at and beside Pb. In our tests it moved some heavy elements' by next to nothing, and Bi's in Bi₂Se₃ by over half.", "We haven't compared a gradient at Pb with measurement, so the known error doesn't cover it.", "The remaining notes are on the crystal's structure and ground state.", "Without spin–orbit coupling, the gap in r²SCAN+rVV10 of a compound of Pb, Bi or Po can be far wider than the real one, as it is in PbTe and Bi₂Te₃.", "With spin–orbit coupling a gap in r²SCAN+rVV10 is usually too narrow, so it needn't be nearer the real one than the gap without."], "values": {"sites": {"Pb": {"Vzz_1e21_V_per_m2": -5.68, "asymmetry": 0.0, "Vzz_axis": "along c"}, "Se": {"Vzz_1e21_V_per_m2": -0.49, "asymmetry": 0.0}}}, "structure": {"cell": {"a": 4.196, "c": 7.605}, "sites": [["Pb", "2c", "1/3", "2/3", 0.25], ["Se", "2a", 0, 0, 0]], "relaxed_in": "r²SCAN+rVV10", "starting_structure": "a calculated one from the Alexandria database"}, "ground_state": {"method": "r²SCAN+rVV10", "program": "dft", "energy_above_hull_meV_per_atom": 96, "magnetic_order": "none"}, "notes_on_the_results": {"notes": ["By Löwdin's projections, Pb's p orbital along the axis of Vzz holds 0.56 electrons, and the two across it 0.53 each on average. These counts move charge from anions to cations, so they compare only between sites with like neighbours, and to about 0.03 electron. In our tests an imbalance of under 0.2 electron followed the gradient poorly.", "The remaining notes are on the crystal's structure and ground state.", "The crystal lies 96 meV per atom above another structure of this formula, a measured one (COD 9011360) in space group Fm-3m."]}, "run_times": {"this_property": ["r²SCAN+rVV10 single point with electric field gradients (4 atoms, 405 k-points): 7 s on 4 vCPUs (AMD EPYC).", "r²SCAN+rVV10 single point (4 atoms, 405 k-points): 7 s on 4 vCPUs (AMD EPYC).", "Together these used 56 vCPU-seconds."]}}